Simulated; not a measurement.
{"formula": "Ca4Al6WO16", "space_group": "I-43m", "property": "the elastic constants, and the bulk, shear and Young's moduli", "method": {"name": "small strains, starting from the crystal as relaxed in revPBE", "program": "our DFT code", "run_in": "revPBE", "as_run": ["Our DFT code strained the relaxed crystal, in revPBE."], "in_general": "The cell is strained slightly along each independent direction, its atoms are relaxed, and the elastic constants are read from the stresses, in the ground state's own method and magnetic order. The moduli are Hill's means for a dense polycrystal at 0 K. They say how a perfect crystal gives at first, and nothing of when it yields or breaks. Our DFT code, VASP or ABINIT gives the forces and stresses, and our own scripts fit the constants to them. Outside our DFT code they also relax the atoms, and they correct VASP's stress for its cutoff."}, "notes": ["Our DFT code strained the relaxed crystal, in revPBE."], "values": {"bulk_modulus_in_GPa": 77, "shear_modulus_in_GPa": 35, "Young's_modulus_in_GPa": 91}, "structure": {"cell": {"a": 9.524}, "sites": [["Ca", "8c", 0.247, 0.247, 0.247], ["Al", "12d", 0.25, 0.5, 0], ["W", "2a", 0, 0, 0], ["O", "8c", 0.1084, 0.1084, 0.1084], ["O", "24g", 0.1534, 0.1534, 0.5436]], "relaxed_in": "revPBE", "starting_structure": "a calculated one from the Materials Project"}, "notes_on_the_results": {"notes": ["Elastic constants in GPa (atoms relaxed under strains of about 1%): C₁₁ = 103, C₁₂ = 64.5, C₄₄ = 51.2.", "A polycrystal, by Hill's mean: bulk modulus 77.5 GPa, shear modulus 34.7 GPa, Young's modulus 90.7 GPa, Poisson's ratio 0.30."]}, "run_times": {"this_calculation": ["Our DFT code, revPBE relaxation in a fixed cell for the elastic constants, 2 runs (27 atoms, 4×4×4 k-mesh, 5 steps): 27 s each on 16 vCPUs (Intel Xeon).", "Our DFT code, revPBE relaxation in a fixed cell for the elastic constants (27 atoms, 4×4×4 k-mesh, 2 steps): 15 s on 4 vCPUs (AMD EPYC).", "Together these used 15 vCPU-minutes."]}}